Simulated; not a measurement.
{"formula": "BiSbTe3", "space_group": "P2/m", "property": "a dopant's or impurity's charge states, levels and formation energy", "of": {"defect": "Gd on Sb's site"}, "series": ["Guests on Sb's site in BiSbTe3 (P2/m)", "Gd on Sb's site in different crystals"], "results": {"r²SCAN+rVV10": {"method": {"name": "r²SCAN+rVV10 supercell at one k-point, searched from several starting structures in PBEsol, corrected for its size, and set against HSE06's band edges, with the energies of the states that are stable or nearly so from a larger supercell of 100 atoms at four k-points, with the 4f electrons of Gd held in the core, as many as Gd³⁺ has", "program": "VASP 6.6.1 for the supercells and the alignment of the band edges, and our DFT code for the host's permittivities, gap in HSE06 and competing phases, with our own scripts for the search, the relaxations and the size correction", "known_error": "As it's run here, against 16 measured levels of s and p elements on a site (12 in Si or Ge), this method was 0.09 eV off on average, or 7% of the gap (34% at worst), where guessing mid-gap is 31% off. That passed our mark. It gave no value for 2 more. For impurities of all sorts it missed our pass mark in Ge, since it lacked over a fifth of the levels and it often mistook the change from one guest to another: 29 levels were 24% of the gap off on average, and mostly too high. The tests of the method as it's run here weren't blind: the calculation, and our rules for which values count, were refined after results on those cases had been seen, though nothing was fitted to them. Any level at which the 4f shell of Gd gains or loses an electron is missing, and so is any charge that needs one. Formation energies were checked only for 8 interstitial 3d metals in Si, and were 0.43 eV (16%) from measured ones on average, and mostly too low.", "formation_energies": "They are VASP's, all raised by 0.01 eV, which is our DFT code's difference from it on single points at a charge of 0, each with its own elements. That is because VASP's PAW files here are lighter."}, "values": {"host_band_gap_in_HSE06_eV": 0.6, "stable_charges": [0], "transition_levels": [], "formation_energy_with_fermi_level_at_valence_band_top_eV": {"0": 0.25}, "formation_energy_with_fermi_level_in_mid_gap_eV": 0.25, "growth_for_these_energies": {"favours_the_defect": "most", "chemical_potentials_from_elements_at_0_K_eV": {"Gd": -3.86, "Sb": 0.0}, "in_equilibrium_with": ["solid Sb₂Te₃ from the Materials Project", "solid Gd₂Te₃ from the Materials Project"]}}, "bader_charges": {"method": "Bader's partition of r²SCAN+rVV10's density in our DFT code, on VASP's structures and spins, in units of e. They are usually much smaller than formal charges.", "by_the_cell's_charge": {"0": {"guest": 1.71, "atom_that_it_replaces": 0.6, "nearest_neighbours": [{"element": "Te", "count": 6, "mean_charge": -0.68, "in_the_perfect_crystal": -0.48}]}}}, "second_code": {"method": "Our DFT code repeated the stable states in r²SCAN+rVV10 as single points on VASP's structures and spins, with its own PAW files and its own energies of the elements. It then searched each for a lower electronic state, with the spin free and the atoms held. The structures, the band edges, any change in a larger supercell and any hydrogen-like estimate are taken from the first calculation, so those aren't checked.", "formation_energy_from_the_elements_in_mid_gap": {"VASP_eV": -3.61, "dft_eV": -3.61, "difference_as_percent": 0.2}, "search_by_charge": {"0": "It found no state more than 0.05 eV lower."}}}, "HSE06": {"method": {"name": "HSE06 supercell at one k-point, with the atoms relaxed from where r²SCAN+rVV10 left them after a search in PBEsol, and corrected for its size, with r²SCAN+rVV10's changes of energy in a larger supercell of 100 atoms at four k-points, with the 4f electrons of Gd held in the core, as many as Gd³⁺ has", "program": "Our DFT code, after the semilocal runs in VASP 6.6.1, with our own scripts for the search, the relaxations and the size correction", "known_error": "As it's run here, against 18 measured levels of s and p elements on a site (13 in Si or Ge), this method was 0.08 eV off on average, or 9% of the gap (36% at worst), and mostly too high, where guessing mid-gap is 32% off. That passed our mark. For impurities of all sorts it missed our pass mark in Ge, since it lacked over a fifth of the levels and it often mistook the change from one guest to another: 30 levels were 24% of the gap off on average, and mostly too high. The tests of the method as it's run here weren't blind: the calculation, and our rules for which values count, were refined after results on those cases had been seen, though nothing was fitted to them. Any level at which the 4f shell of Gd gains or loses an electron is missing, and so is any charge that needs one."}, "values": {"host_band_gap_eV": 0.63, "stable_charges": [0], "transition_levels": []}}, "DD-RSH-CAM": {"method": {"name": "DD-RSH-CAM supercell at one k-point, with the atoms relaxed from where r²SCAN+rVV10 left them after a search in PBEsol, and corrected for its size, with r²SCAN+rVV10's changes of energy in a larger supercell of 100 atoms at four k-points, with the 4f electrons of Gd held in the core, as many as Gd³⁺ has", "program": "Our DFT code, after the semilocal runs in VASP 6.6.1, with our own scripts for the search, the relaxations and the size correction", "known_error": "As it's run here, against 16 measured levels of s and p elements on a site (13 in Si or Ge), this method was 0.10 eV off on average, or 10% of the gap (42% at worst), and mostly too high, where guessing mid-gap is 31% off. That passed our mark. It gave no value for 2 more. For impurities of all sorts it missed our pass mark in Ge, since it lacked over a fifth of the levels and it often mistook the change from one guest to another: 30 levels were 23% of the gap off on average, and mostly too high. The tests of the method as it's run here weren't blind: the calculation, and our rules for which values count, were refined after results on those cases had been seen, though nothing was fitted to them. Any level at which the 4f shell of Gd gains or loses an electron is missing, and so is any charge that needs one."}, "values": {"host_band_gap_eV": 0.47, "stable_charges": [0], "transition_levels": []}}}, "agreement": "The functionals r²SCAN+rVV10, HSE06 and DD-RSH-CAM agree that this defect stays neutral, with no donor or acceptor level. These results aren't independent: the hybrids start from r²SCAN+rVV10's structures and spins, or from each other's, and try no other charge, and r²SCAN+rVV10 takes HSE06's band edges.", "formation_energy_from_the_elements_in_mid_gap": {"about": "The guest comes from its element at 0 K, and any atom that it replaces returns to its own, so no compound limits their chemical potentials. The Fermi level is in the middle of HSE06's gap, and each method has its own lowest charge there. The elements have r²SCAN's structures and magnetic orders in each method, but for weak moments and moves worth under 0.05 eV, and any change that r²SCAN found in a larger supercell is added in each. Unless it's noted otherwise, the r²SCAN and rev-vdW-DF2 values are VASP's, shifted by our DFT code's difference from it on single points in r²SCAN. The HSE06 value comes from the same code and supercells as its levels, with no dispersion forces. The rev-vdW-DF2 value comes from single points in VASP on r²SCAN's structures and spins, at each charge within 0.5 eV of the lowest in r²SCAN. HSE06's and rev-vdW-DF2's formation energies haven't been checked against measurements. The 4f electrons of Gd are held in the core, in the metal too, which may move all these values alike by some tenths of an eV.", "r²SCAN+rVV10": {"program": "VASP, shifted towards our DFT code", "charge": 0, "energy_eV": -3.61}, "HSE06": {"program": "our DFT code", "charge": 0, "energy_eV": -3.7, "by_charge_with_fermi_level_at_valence_band_top_eV": {"0": -3.7}}, "rev-vdW-DF2": {"program": "VASP, shifted towards our DFT code", "charge": 0, "energy_eV": -2.96}, "agreement": {"on_the_sign": "they agree", "spread_eV": 0.74, "spread_as_percent_of_the_mean_size": 22}}, "explaining_quantities": {"about": "These are for the first supercell, and the charges that came out stable, except those whose energy is only an estimate. Each functional relaxes from the last one's structure, and stops once it's predicted to gain under 8 meV more (16 in r²SCAN, after its first step), so distances may be a few hundredths of an Å off its own minimum, or still the last one's. One k-point can split bonds that should be equal, by as much as 6% for a soft centre in a narrow gap, and so a splitting of that size doesn't show a real distortion. A guest's move off its site may be false too. Orbitals are Kohn–Sham ones at the supercell's one k-point, which misses the band edges, and count from that functional's own valence-band top with no correction for the cell's charge, so they aren't transition levels. The nearest atoms needn't all be bonded.", "host_band_edges_on_r²SCAN+rVV10's_structure_with_the_mean_potentials_aligned": {"r²SCAN+rVV10": {"valence_band_top_eV": 0.0, "conduction_band_bottom_eV": 0.44}, "HSE06": {"valence_band_top_eV": -0.16, "conduction_band_bottom_eV": 0.44}}, "host_static_permittivity_in_r²SCAN_principal_values": [27.1, 157.0, 159.9], "r²SCAN+rVV10": {"moments_and_shares": "within VASP's atomic spheres", "nearest_atoms_of_the_replaced_atom_Å": {"Te": [2.98, 3.01, 3.02, 3.19, 3.2, 3.22]}, "by_charge": {"0": {"no_atom_moved_in_this_functional": true, "nearest_atoms_Å": {"Te": [3.08, 3.08, 3.09, 3.12, 3.12, 3.14]}, "guest_off_its_site_Å": 0.09, "largest_move_of_a_host_atom_Å": 0.07, "the_cell's_moment_μB": 0, "highest_filled_orbital": {"eV": -0.25, "percent_on_the_guest": 2}, "lowest_empty_orbital": {"eV": 0.71, "percent_on_the_guest": 1}}}}, "HSE06": {"moments_and_shares": "Hirshfeld's and Voronoi's, in our DFT code", "nearest_atoms_of_the_replaced_atom_Å": {"Te": [2.96, 2.99, 3.0, 3.18, 3.2, 3.21]}, "by_charge": {"0": {"nearest_atoms_Å": {"Te": [3.11, 3.11, 3.12, 3.12, 3.12, 3.12]}, "guest_off_its_site_Å": 0.1, "largest_move_of_a_host_atom_Å": 0.1, "the_cell's_moment_μB": 0, "highest_filled_orbital": {"eV": -0.23, "percent_on_the_guest": 1}, "lowest_empty_orbital": {"eV": 0.98, "percent_on_the_guest": 0}}}}, "DD-RSH-CAM": {"moments_and_shares": "Hirshfeld's and Voronoi's, in our DFT code", "nearest_atoms_of_the_replaced_atom_Å": {"Te": [2.97, 3.0, 3.01, 3.19, 3.2, 3.22]}, "by_charge": {"0": {"nearest_atoms_Å": {"Te": [3.12, 3.12, 3.12, 3.12, 3.12, 3.14]}, "guest_off_its_site_Å": 0.09, "largest_move_of_a_host_atom_Å": 0.1, "the_cell's_moment_μB": 0, "highest_filled_orbital": {"eV": -0.25, "percent_on_the_guest": 2}, "lowest_empty_orbital": {"eV": 0.8, "percent_on_the_guest": 0}}}}}, "structure": {"host": {"relaxed_in": "r²SCAN+rVV10", "relaxed_by": "our DFT code", "cell": {"a": 7.526, "b": 4.339, "c": 10.692, "beta": 103.61}, "sites": [["Bi", "2m", 0.3967, 0, 0.1951], ["Sb", "2n", 0.1013, 0.5, 0.8084], ["Te", "1a", 0, 0, 0], ["Te", "1e", 0.5, 0.5, 0], ["Te", "2m", 0.2064, 0, 0.646], ["Te", "2n", 0.2771, 0.5, 0.3604]], "starting_structure": "an ordered model of a disordered alloy, made by putting other elements into a structure from the Materials Project or the Crystallography Open Database and relaxing it with the learned potential PET-OMat"}, "defect_in_r²SCAN+rVV10": {"supercell_vectors_Å": [[-7.526, 8.678, 0.004], [5.016, 4.339, 10.388], [2.51, 8.678, -10.393]], "the_16_nearest_atoms_from_the_guest_by_charge_Å": {"0": [["Te", 1.15, -2.2, -1.82], ["Te", 1.19, 2.24, -1.76], ["Te", -2.49, -0.01, -1.83], ["Te", -1.22, 2.16, 1.89], ["Te", -1.26, -2.15, 1.88], ["Te", 2.51, 0.02, 1.89], ["Bi", -3.76, 2.15, -0.14], ["Sb", 0.0, -4.33, -0.13], ["Sb", 0.02, 4.34, -0.09], ["Bi", 3.74, -2.2, -0.17], ["Bi", -3.77, -2.17, -0.15], ["Bi", 3.77, 2.18, -0.15], ["Sb", -2.49, 0.01, 3.91], ["Bi", 1.25, -2.16, 3.95], ["Bi", 1.25, 2.19, 3.96], ["Te", -2.44, 4.33, -1.85]]}}}, "notes": {"on all the methods": ["Charges from +2 to −2 were calculated, in a supercell of 50 atoms whose images lie 11.5 Å apart. There, at one mean-value k-point, away from Γ, VASP relaxed 37 defect structures with PBEsol, and then, with r²SCAN+rVV10, the best at each charge that the defect held. A relaxation stops, often at its first step in the second functional, once it is predicted to gain under 4 meV more in the first or 8 meV in the second (16 after its first step), and that gain is counted. One that runs out of steps may have up to 50 meV left. The size correction (after Kumagai and Oba) uses a static permittivity of 27 to 160 by axis. Across a direct gap of only 0.47 eV that permittivity may be too large, and so the correction too small. It may also be unconverged. Of the structures in PBEsol, 4 began from random distortions, at a charge of 0. Where PBEsol left other forms near the best there, the lowest few were relaxed in r²SCAN+rVV10 too. That stage found no clearly lower state that is counted.", "The 4f electrons of Gd are held in the core, so any band edge, level or trapping that they would bring is left out.", "An electron that might trap itself beside it wasn't sought.", "Only the nearest neighbours are listed, so longer bonds may be left out.", "Every value leaves out spin–orbit coupling, which in r²SCAN+rVV10 narrows the host's gap by 0.35 eV (78%).", "The host was relaxed with its symmetry kept. On a coarser k-mesh that both codes took, VASP's gap with the supercell's PAW files differs from our DFT code's in HSE06 by −0.069 eV (−11.4%), and in DD-RSH-CAM by −0.055 eV (−11.9%). The conduction-band bottom is set by our DFT code's gap, so depths below it from VASP's cells would change by as much against VASP's own.", "DD-RSH-CAM's share of exact exchange comes from the electronic permittivity in r²SCAN, and wasn't made self-consistent. Fitted to the screening in the random-phase approximation on r²SCAN's bands, its inverse range is 1.17 Å⁻¹.", "Spin–orbit coupling closes the host's gap in r²SCAN, or nearly does, and may invert its bands, so that gap's change may understate how far the edges move.", "The search can still miss a lower structure. In 91 settled defects of a random sample, twelve further random starting structures at each charge that they held lowered the least energy at some Fermi level by over 0.1 eV in 11, in r²SCAN's first supercell. The median of those falls was 0.4 eV (17% of the gap), and the largest 1.9 eV. Counting unstable charges too, 27 of 424 states fell by over 0.1 eV. This record's values include no such further random structures.", "To scale any error here, 0.1 eV is 17% of this crystal's gap in HSE06. The tests and other runs of ours that the methods' notes cite mostly used earlier builds of the programs."], "on r²SCAN+rVV10": ["Aligned by the mean electrostatic potential, HSE06's valence-band top lies 0.16 eV below r²SCAN+rVV10's, and its conduction-band bottom 0.01 eV above r²SCAN+rVV10's, whose gap is 0.44 eV with the supercell's settings. Unless it is said below, a deep level stays put while those edges move, so its depth changes by that edge's shift.", "With r²SCAN+rVV10, VASP also relaxed the states that are stable or nearly so in a larger supercell, of 100 atoms whose images lie 15.1 Å apart, and corrected them likewise. That changed their energies by +0.07 eV at 0. In that cell they and the perfect crystal were last relaxed with four k-points in place of one, which by itself changed their energies by up to 0.02 eV. The results include those changes, while the structures are the first cell's. Any other charge takes the change of the nearest one that was repeated. Counting from the valence-band top, the first cell alone gave no level in the gap.", "The defect is neutral at every Fermi level, with no level in the gap.", "At a charge of 0, it has 6 Te at 3.08 to 3.14 Å, where Sb had 6 Te at 2.99 to 3.21 Å.", "These energies put the crystal 2 meV per atom above its competing phases of other formulas, which is within the functional's error, so it is taken as level with them, which narrows the chemical potentials' range or fixes them.", "With the Fermi level at the valence-band top, the formation energy is 1.35 eV at a charge of +2. By these runs that charge is never stable, and in a larger cell the defect may not keep it.", "The chemical potentials rest on energies at 0 K in r²SCAN+rVV10, by our DFT code, of the elements, the host and any competing phases, each relaxed within its symmetry and searched for lower magnetic states in small cells. Those phases were picked from lists of known and predicted crystals by earlier calculations and learned potentials' estimates, so one may have been missed. Unmeasured cells that seem to be only the host with a little of the guest weren't counted.", "The formation energy depends only on the difference between the two chemical potentials, and other pairs may give the same.", "In our DFT code's runs too the 4f electrons of Gd were held in the core, which can put a potential that is counted from the metal some tenths of an eV off."], "on HSE06": ["Our DFT code then relaxed the perfect cell and two of the defect's structures in HSE06, on the same lattice but without dispersion forces. The perfect cell's atoms moved by up to 0.05 Å, which gained 0.05 eV, and the defect's structures were given the same moves beforehand. The valence-band top and the gap of 0.63 eV are HSE06's by our DFT code for the crystal's own cell, whose atoms were relaxed likewise, but on a k-mesh and with its symmetry kept. That widened the gap by 0.03 eV.", "At each structure's end our DFT code searched for a lower electronic state, with the net spin free. The atoms were held in that search, so it can miss a state that is lower only once they have moved. For the states that count it found none more than 0.03 eV lower.", "With r²SCAN+rVV10, VASP also relaxed the states that are stable or nearly so in a larger supercell, of 100 atoms whose images lie 15.1 Å apart, and corrected them likewise. That changed their energies by +0.07 eV at 0. In that cell they and the perfect crystal were last relaxed with four k-points in place of one, which by itself changed their energies by up to 0.02 eV. HSE06 wasn't run in that cell, and its energies at those charges are given the same changes. Any other charge takes the change of the nearest one that was repeated.", "The defect is neutral at every Fermi level, with no level found in the gap. No positive state was found to be stable in the gap (though the crossing (+2/0) lies only 0.43 eV inside the valence band). No negative state was found to be stable in the gap.", "Counting from the valence-band top, the study from r²SCAN+rVV10's energies, in HSE06's gap of 0.60 eV on r²SCAN's structure, has no level in the gap.", "At a charge of 0, it has 6 Te at 3.12 Å, where Sb had 6 Te at 2.96 to 3.20 Å.", "The defect's own relaxation in HSE06 gained 0.05 eV at +2 and 0.02 eV at 0."], "on DD-RSH-CAM": ["Our DFT code then relaxed the perfect cell and two of the defect's structures in DD-RSH-CAM, on the same lattice but without dispersion forces. The perfect cell's atoms moved by up to 0.02 Å, which gained 0.00 eV, and the defect's structures were given the same moves beforehand. The valence-band top and the gap of 0.47 eV are DD-RSH-CAM's by our DFT code for the crystal's own cell, whose atoms were relaxed likewise, but on a k-mesh and with its symmetry kept. That widened the gap by 0.01 eV. DD-RSH-CAM's share of exact exchange falls from 100% at short range to 3% at long range, which is the inverse of the crystal's electronic permittivity, and is half way between at 0.4 Å.", "At each structure's end our DFT code searched for a lower electronic state, with the net spin free. The atoms were held in that search, so it can miss a state that is lower only once they have moved. For the states that count it found none more than 0.03 eV lower.", "With r²SCAN+rVV10, VASP also relaxed the states that are stable or nearly so in a larger supercell, of 100 atoms whose images lie 15.1 Å apart, and corrected them likewise. That changed their energies by +0.07 eV at 0. In that cell they and the perfect crystal were last relaxed with four k-points in place of one, which by itself changed their energies by up to 0.02 eV. DD-RSH-CAM wasn't run in that cell, and its energies at those charges are given the same changes. Any other charge takes the change of the nearest one that was repeated.", "The defect is neutral at every Fermi level, with no level found in the gap. No positive state was found to be stable in the gap. No negative state was found to be stable in the gap.", "Counting from the valence-band top, the study from r²SCAN+rVV10's energies, in HSE06's gap of 0.6 eV, has no level in the gap.", "At a charge of 0, it has 6 Te at 3.12 Å, where Sb had 6 Te at 2.98 to 3.21 Å.", "The defect's own relaxation in DD-RSH-CAM gained 0.02 eV at +2 and 0.02 eV at 0."]}, "run_times": ["HSE06 single point, with a search for lower states, in our DFT code (50 atoms): 950 s on 8 vCPUs (Intel Xeon).", "HSE06 relaxation, with a search for lower states, in our DFT code, 3 runs (50 atoms): 627 to 1,203 s each on 8 vCPUs (AMD EPYC, Intel Xeon).", "HSE06 band edges of the host in our DFT code, 2 runs (10 atoms): 35 to 64 s each on 16 vCPUs (Intel Xeon).", "HSE06 relaxation of the host's own cell in our DFT code (10 atoms): 47 s on 8 vCPUs (AMD EPYC).", "DD-RSH-CAM single point, with a search for lower states, in our DFT code (50 atoms): 769 s on 8 vCPUs (Intel Xeon).", "DD-RSH-CAM relaxation, with a search for lower states, in our DFT code, 3 runs (50 atoms): 435 to 1,323 s each on 8 vCPUs (Intel Xeon).", "DD-RSH-CAM band edges of the host in our DFT code, 2 runs (10 atoms): 53 to 69 s each on 16 vCPUs (Intel Xeon).", "DD-RSH-CAM relaxation of the host's own cell in our DFT code (10 atoms): 58 s on 8 vCPUs (AMD EPYC).", "HSE06 single point of a reference in our DFT code, 2 runs (2 atoms): 19 to 24 s each on 8 vCPUs (AMD EPYC).", "r²SCAN+rVV10 single point, with a search for lower states, in our DFT code, 2 runs (50 atoms): 143 to 186 s each on 8 vCPUs (AMD EPYC, Intel Xeon).", "r²SCAN+rVV10 single point of a reference in our DFT code, 2 runs (2 atoms): 4 to 6 s each on 8 vCPUs (AMD EPYC)."]}